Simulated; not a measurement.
{"fragment": "CH4", "formula": "CH4", "covered_by": "CH3*, 8 in the cell, or 7.8 a nm²", "face": "IrAl(110)", "about": "Part of a network of reactions for the thermal atomic layer deposition of IrAl on itself. The slab was cut from the crystal at rev-vdW-DF2's lattice (a = 3.006 Å), and is 6.5 Å thick, with its lowest 50% of atoms held and Al and Ir outermost. In rev-vdW-DF2 it had the lowest surface energy, by only 1 to 3%, of 8 endings of 5 low-index faces that aren't polar, each in its smallest cell, at chemical potentials midway between those of the film's equilibria with its two neighbouring solids. In rev-vdW-DF2's tests of this slab with Cl, CO and an adatom, a finer k-mesh than the energies' moved an energy of adsorption by up to 0.04 eV (2.2%), a wider cell (where the site was the same) by 0.02 eV (1.0%), and more held layers by 0.08 eV (4.1%), where the percentages are of those energies' mean size.", "method": "Plane-wave PAW DFT in our DFT code. rev-vdW-DF2 made the structures and vibrations, from starts that learned potentials proposed, and r²SCAN+rVV10, optB88-vdW and RPBE are single points on those structures. optB88-vdW is close kin to rev-vdW-DF2, so their agreement shows little. RPBE has no dispersion, so it binds large fragments too weakly, to the slab and to each other. A star marks what is adsorbed. Energies are electronic, with no zero-point energy unless they say so. PET-MAD ran with D3 dispersion. The slab is Al32Ir32, with its lowest 32 atoms held, in a cell of 1.02 nm² by 25 Å, with a dipole correction. Its k-mesh is 2×2 shifted for structures and 3×3 for energies, which are extrapolated from a Gaussian smearing of 0.2 eV. Each energy had a search for lower electronic states. rev-vdW-DF2's also tested for a magnet, and the other methods have spin only where it found one. In a bond or a structure the slab's atoms are marked (s) and the layer's (l), and z is from the slab's highest atom under the layer alone. Atoms count as bonded within 1.22 times the sum of their covalent radii plus 0.1 Å, and hollows of different stacking aren't told apart. Wavenumbers are with the slab held still, so by the reduced mass the stretch of a bond to one of its atoms is too low, by up to about half where that atom is much the lighter. The layer is held still too, so the stretch of a heavy atom's bond to one of its light atoms can be several times too low. The layer's copies are spectators, and whatever the equation names is added to them. Every structure has that same count, which stay whole on the slab but are arranged anew, and its energy is taken against the layer alone, as its own search arranged it, which needn't be the lowest way. What is added can squeeze the spectators into the rest of a small cell, which can cost more than on a wide face at this coverage. Only a metal atom that is added, bare or in a complex, may bond to spectators, and not if one of its ligands is their like. Any other bond to one counts as another species, and so as another step. Whether such a layer would form, or last at a process's temperature, isn't tested here.", "the_layer_alone_in_rev-vdW-DF2": {"copies_by_their_bonds": {"C to 1 Ir": 8}}, "known_errors": ["Against 9 binding energies of H, O and small molecules on Ru, Rh and Ir, derived from measurements, the mean absolute error was 0.33 eV (29% of the mean size) in rev-vdW-DF2, 0.49 (43%) in r²SCAN+rVV10, 0.33 (29%) in optB88-vdW and 0.29 (25%) in RPBE. In rev-vdW-DF2, all of them were too strong. RPBE's error is mostly that of NH₃ and two alkanes, which it binds too weakly or not at all. In rev-vdW-DF2, 7 differences between them of over 0.2 eV (0.61 on average) were 25% off, and 100% had the right sign. So rev-vdW-DF2 missed our pass mark (0.2 eV and 25%, with differences under 50% off and 85% right in sign). Trends between faces are barely tested. No measured case had a halogen, a precursor or a large ligand, or was on Mo or a compound.", "That check is of clean faces. Among spectators only two values were checked, water's binding among O on Ru and CO's barrier to burning among O on Rh (with 0.44 of a layer, against the measured 0.5), and the mean absolute error was 0.18 eV (20% of the mean size) in rev-vdW-DF2, 0.33 (37%) in r²SCAN+rVV10, 0.18 (21%) in optB88-vdW and 0.27 (30%) in RPBE. These are too few for a pass.", "A lower arrangement may exist. A fragment that is no step's reactant has seldom had such a start.", "Of 161 random states and tops on covered faces, a search twice as long from another seed found one lower by over 0.1 eV for 29 (18%), by 1.12 eV at most, and only a higher one for 25. It found one for 1 of the 2 that had none.", "In 14 random cases with no spin in the narrower cells, VASP's r²SCAN+rVV10 gave the saddles' heights over their two ends within 0.008 eV of this program's on average (1.0% of their mean size), and 0.04 eV at worst."], "search": "The learned potential PET-MAD relaxed 72 starts, and then 32 changes to the lowest. Another learned potential relaxed the lowest again. DFT relaxed 4 of the proposed structures.", "reaction": "CH4(g) → CH4*", "its_energy_eV": {"covered": {"rev-vdW-DF2": -0.12, "r²SCAN+rVV10": -0.12, "optB88-vdW": -0.16, "RPBE": 0.04, "range": "0.20 eV, 182% of their mean size (0.04 eV without RPBE)", "signs": "differ, but only by RPBE's"}, "clean": {"rev-vdW-DF2": -0.12, "r²SCAN+rVV10": -0.14, "optB88-vdW": -0.16, "RPBE": 0.05}}, "rise_from_the_clean_face_eV": {"rev-vdW-DF2": 0.01, "r²SCAN+rVV10": 0.02, "optB88-vdW": -0.01, "RPBE": -0.01, "range": "0.03 eV, of values near zero (0.03 eV without RPBE)", "signs": "too near zero to tell"}, "in_rev-vdW-DF2": {"bonded": "it lies clear of the slab", "bonded_on_the_clean_face": "no bond to the slab", "bonds_to_the_slab_Å": "none, and the nearest contact is 5.01 Å", "own_bonds_Å": {"C1–H2": 1.1, "C1–H3": 1.1, "C1–H4": 1.1, "C1–H5": 1.1}, "bader_charge_e": -0.0, "bader_charges_e": {"C1": -0.0, "H2": -0.0, "H3": 0.0, "H4": 0.0, "H5": -0.0}, "work_function_eV": {"the_layer_alone": 4.68, "with_it": 4.67}, "wavenumbers_cm-1": "21i 41 43 70 81 97 1289 1291 1292 1507 1509 2947 3051 3055 3060", "to_the_nearest_spectators_Å": ["H4–H(l) 2.60", "H2–H(l) 2.69", "H2–H(l) 2.73"], "structure_Å": "C1 0.00 0.00 5.33; H2 -0.66 0.81 4.98; H3 -0.02 -0.04 6.42; H4 1.03 0.19 4.99; H5 -0.35 -0.95 4.91; H(l) 1.24 -0.16 2.42; H(l) -0.47 2.13 2.64; H(l) -1.18 0.04 2.42"}, "run_times": ["a search for a fragment's layers with the learned potential PET-MAD (120 atoms): 3,620 s on 16 vCPUs (AMD EPYC).", "anneals by molecular dynamics, and relaxations with a learned potential, and not DFT (96 atoms): 105 s on one shared H100.", "relaxations with a learned potential, and not DFT, 2 runs (96 to 101 atoms): 1 s each on one shared H100.", "rev-vdW-DF2 relaxation of a slab in our DFT code, 8 runs (96 to 101 atoms): 58 to 374 s each on 16 vCPUs (AMD EPYC, Intel Xeon).", "rev-vdW-DF2 single point on a slab in our DFT code, with a search for lower electronic states, 4 runs (96 to 101 atoms): 22 to 491 s each on 16 vCPUs (AMD EPYC, Intel Xeon).", "a search for a fragment's poses with the learned potential PET-MAD (69 atoms): 105 s on 16 vCPUs (Intel Xeon).", "a search for a fragment's poses among spectators with the learned potential PET-MAD (101 atoms): 368 s on 16 vCPUs (Intel Xeon).", "r²SCAN+rVV10 single point on a slab in our DFT code, with a search for lower electronic states, 2 runs (96 to 101 atoms): 116 to 150 s each on 16 vCPUs (AMD EPYC, Intel Xeon).", "optB88-vdW single point on a slab in our DFT code, with a search for lower electronic states, 2 runs (96 to 101 atoms): 69 to 120 s each on 16 vCPUs (AMD EPYC, Intel Xeon).", "RPBE single point on a slab in our DFT code, with a search for lower electronic states, 2 runs (96 to 101 atoms): 42 to 44 s each on 16 vCPUs (Intel Xeon).", "rev-vdW-DF2 force constants of an adsorbate by finite differences in our DFT code (101 atoms): 957 s on 16 vCPUs (Intel Xeon)."]}